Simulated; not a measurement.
{"formula": "Rb3Ce2NdSe6", "space_group": "C2/m", "property": "band gap", "method": {"name": "HSE06, without phonons or spin–orbit coupling", "program": "our DFT code", "known_error": "We have no test on such magnets, and in our tests on 44 magnetic insulators of 3d metals HSE06 missed the measured gap by 0.7 eV on average."}, "notes": ["Real 4f levels can lie within the gap, and absorb light below it.", "Coordinates of k are in the reciprocal axes of the conventional cell.", "The remaining notes are on the crystal's structure and ground state.", "Nd is calculated as trivalent, with its 4f electrons held in the core, so their moment and levels are left out. Its PAW file is pslibrary's, regenerated with an added f projector that was set by agreement with VASP.", "r²SCAN leaves the 4f electron of trivalent Ce at the Fermi level, which can make an insulator a metal. A partly filled 4f shell has several states in r²SCAN, and a calculation can end in one that is up to 0.1 eV per atom above the lowest.", "r²SCAN+rVV10 can choose the wrong magnetic order, or give one to a crystal that really has none."], "caution": "The crystal's structure or ground state is in some doubt; see the notes after the results.", "values": {"band_gap_eV": 2.91, "gap_type": "indirect", "valence_top_at": "Γ", "conduction_bottom_at": "zone-boundary point k = (0, 1, 0)", "least_direct_gap_eV": 3.17, "least_direct_gap_at": "zone-boundary point k = (0, 1, 0)"}, "structure": {"cell": {"a": 7.577, "b": 13.124, "c": 8.281, "beta": 107.76}, "sites": [["Rb", "2a", 0, 0, 0], ["Rb", "4g", 0, 0.3332, 0], ["Ce", "4h", 0, 0.1667, 0.5], ["Nd", "2d", 0, 0.5, 0.5], ["Se", "4i", 0.2359, 0, 0.7032], ["Se", "8j", 0.2336, 0.3341, 0.7032]], "relaxed_in": "r²SCAN+rVV10", "starting_structure": "a calculated one from the Alexandria database"}, "ground_state": {"method": "r²SCAN+rVV10", "program": "our DFT code", "energy_above_hull_meV_per_atom": 0, "band_gap_eV": 0.99, "magnetic_order_without_the_4f_moments_of_Nd": "antiferromagnetic", "kind_of_order_is_decided_in_this_method": false}, "notes_on_the_results": {"notes": ["The remaining notes are on the crystal's structure and ground state.", "The magnetic order is undecided, since the lowest states are too close to rank with confidence.", "The gap depends on the order: in r²SCAN+rVV10 and on the same k-points, another state, with a net moment of 2.0 μB per formula unit, has a gap that is 0.09 eV narrower."]}, "run_times": {"this_property": ["Our DFT code, HSE06 single point with band energies, with its SCF unconverged, 2 runs (12 atoms, 3×3×3 k-mesh, bands at 6 k-points, spin-polarised): 86 s each on 16 vCPUs.", "Our DFT code, PBEsol+U single point, 2 runs (12 atoms, 8 k-points, spin-polarised): 13 to 16 s each on 4 vCPUs (AMD EPYC).", "Our DFT code, PBEsol+U search for the lowest filling of the orbitals (12 atoms, 8 k-points, spin-polarised, light settings): 23 s on 4 vCPUs (AMD EPYC).", "Our DFT code, HSE06 single point with band energies (12 atoms, 3×3×3 k-mesh, bands at 6 k-points, spin-polarised): 11 min on 16 vCPUs (Intel Xeon).", "Together these used 3.8 vCPU-hours."]}}